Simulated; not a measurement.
{"formula": "Rb2AgVSe4", "space_group": "Fddd", "property": "electric field gradients and quadrupole couplings", "method": {"name": "r²SCAN+rVV10", "program": "dft", "known_error": "In our tests on 74 crystals, 83 quadrupole couplings of various elements lay typically 10% from the measured ones, and within 25% four times in five, though small ones can be far off."}, "notes": ["The gradients are for atoms at rest. Vzz is the tensor's principal value of largest size. A coupling is the size of eQVzz/h, for the isotope's tabulated quadrupole moment Q (Stone, IAEA, INDC(NDS)-0833, 2021).", "The remaining notes are on the crystal's structure and ground state.", "r²SCAN+rVV10 puts Cu's and Ag's filled d levels too high, so such a compound's gap is typically 0.6 to 1.1 eV too narrow, and can close."], "structure": {"origin_choice": 2, "cell": {"a": 5.973, "b": 13.63, "c": 23.677}, "sites": [["Rb", "16g", 0.125, 0.125, 0.4429], ["Ag", "8a", 0.125, 0.125, 0.125], ["V", "8b", 0.125, 0.125, 0.625], ["Se", "32h", 0.0843, 0.2745, 0.9327]], "relaxed_in": "r²SCAN+rVV10", "starting_structure": "a measured one from the Crystallography Open Database"}, "values": {"sites": {"Rb": {"Vzz_1e21_V_per_m2": 1.39, "asymmetry": 0.15, "isotope": "87Rb", "quadrupole_coupling_size_MHz": 4.49, "highest_NQR_line_MHz": 2.25}, "Ag": {"Vzz_1e21_V_per_m2": -4.6, "asymmetry": 0.23}, "V": {"Vzz_1e21_V_per_m2": 1.57, "asymmetry": 0.64, "Vzz_axis": "along a", "isotope": "51V", "quadrupole_coupling_size_MHz": 1.97, "highest_NQR_line_MHz": 0.405}, "Se": {"Vzz_1e21_V_per_m2": -9.17, "asymmetry": 0.8}}}, "ground_state": {"method": "r²SCAN+rVV10", "program": "dft", "energy_above_hull_meV_per_atom": 0, "magnetic_order": "none"}, "notes_on_the_results": {"notes": ["By Löwdin's projections, V's d orbitals hold 3.79 electrons, and dxy + dx²−y² − (dxz + dyz)/2 − dz² is +0.05, with z along the axis of Vzz. These counts move charge from anions to cations, so they compare only between sites with like neighbours, and to about 0.03 electron. A positive imbalance makes Vzz more positive, but uneven p orbitals, which aren't counted, often outweigh it."]}, "run_times": {"this_property": ["r²SCAN+rVV10 single point with electric field gradients (16 atoms, 80 k-points): 17 s on 16 vCPUs (AMD EPYC).", "r²SCAN+rVV10 single point (16 atoms, 80 k-points): 22 s on 16 vCPUs (AMD EPYC).", "Together these used 10 vCPU-minutes."]}}